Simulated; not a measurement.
{"material": "amorphous As₂₇Se₇₃", "family": "selector and phase-change alloys", "design": {"base": "Se", "second": "As", "second_percent": 27, "third": null, "third_percent": 0, "fourth": null, "fourth_percent": 0}, "nominal_atomic_percent": {"As": 27.0, "Se": 73.0}, "method": "One cell of this glass, which learned potentials quenched from the melt and DFT then relaxed. One cell's values scatter about the glass's. The melts were cooled under a load, which was chosen to bring six trial glasses near their measured densities. So fast a quench leaves more disorder than a real glass has, and the composition may really crystallise or unmix. VASP then calculated the cells in r²SCAN+rVV10 at one k-point, without spin. A cell counts as relaxed if no force is over 0.15 eV/Å. A learned potential proposes how the ions follow a strain or a field, and directions in which it slides are pinned. That can leave one cell's modulus a fifth too high. The moduli are Voigt's averages, an upper bound. Neighbours are counted within 0.4 Å of the sum of their covalent radii but not across four-membered rings, and their means are over the atoms. The mean bond length averages each kind of bond's median. The formation energy is from the elements' crystals and molecules, whose runs had their own cutoff and k-meshes, with no correction. The electrons' responses are plain r²SCAN's. The spectrum is of independent electrons on a finer mesh, with the empty bands raised by HSE06's shift. Tauc's line is fitted where α is 100,000 to 400,000 per cm. The index is at 1550 nm, from that spectrum alone. The index leaves out the defects' absorption, below the Tauc gap or under 0.25 eV in r²SCAN. A nearly gapless cell's index can be a fifth from the others'.", "check_against_measurements": {"summary": "Against measurements on chalcogenide films and glasses, this method's mean error, and its root-mean-square error in a change, were: density 3% low and 4% (32 cases, and 1 with no value); Young's modulus 14% low and 20% (32 cases); index 7% high and 11% (18 cases); dielectric constant κ 4% high and 24% (8 cases, and 2 with no value); Tauc gap 22% low and 29% (27 cases). Over amorphous materials of all sorts, they were 1% high and 2% for 50 bond lengths, and 1% high and 13% for 53 coordination numbers. Between like materials the Tauc gap did no better than predicting no change. There were too few cases to judge dielectric constant κ. No formation energy or thermal conductivity was compared.", "properties": {"density": {"bar": "met", "least_change_taken_as_resolved": "10%"}, "Young's modulus": {"bar": "missed, with an error in a change of 20%, against a bar of 13% and 44% for predicting no change", "least_change_taken_as_resolved": "22%"}, "refractive index": {"bar": "missed, with an error in a change of 11%, against a bar of 3.5% and 22% for predicting no change", "least_change_taken_as_resolved": "13%"}, "mean bond length": {"bar": "missed, with an error in a change of 2.7% among films, against a bar of 2% and 22% for predicting no change", "least_change_taken_as_resolved": "4%"}, "mean coordination number": {"bar": "missed, with an error in a change of 13% (15% among films), against a bar of 10% and 69% for predicting no change", "least_change_taken_as_resolved": "17%"}}, "failed": {"Tauc gap, between like materials": "an error in a change of 29%, against a bar of 9% and 24% for predicting no change"}}, "atoms_in_the_cell": {"As": 28, "Se": 75}, "density_g_per_cm3": 4.385, "youngs_modulus_gpa": 13.941, "mean_coordination": 2.311, "mean_bond_length_angstrom": 2.412, "formation_energy_ev_per_atom": 0.008, "refractive_index": 2.79, "tauc_gap_ev": 1.603, "bulk_modulus_gpa": 11.578, "shear_modulus_gpa": 5.365, "hse06_gap_between_levels_at_gamma_ev": 0.368, "failures": ["It gave no response to a field. Its gap in r²SCAN is under 0.25 eV, which is too narrow for a finite field."], "structure_from_the_learned_potential": {"cubic_cell_side_angstrom": 14.453, "positions_angstrom": {"As": [[6.103, 10.976, 13.369], [11.445, 10.327, 3.796], [6.854, 5.002, 8.329], [5.802, 10.662, 9.572], [4.78, 12.141, 5.372], [6.447, 8.443, 6.72], [8.035, 12.136, 1.134], [13.455, 7.906, 5.076], [12.89, 12.535, 1.299], [13.98, 11.428, 11.195], [8.567, 11.656, 5.272], [1.295, 13.819, 9.402], [8.597, 0.312, 3.787], [5.145, 0.212, 1.235], [3.484, 8.1, 1.848], [11.682, 3.506, 12.098], [1.654, 2.285, 5.667], [1.857, 4.766, 7.988], [12.377, 4.614, 8.585], [2.641, 8.382, 8.864], [13.579, 0.831, 3.652], [1.94, 12.77, 3.983], [8.56, 0.18, 8.619], [3.562, 1.021, 12.649], [13.484, 7.421, 10.162], [8.08, 3.265, 2.037], [4.689, 2.704, 9.609], [6.274, 6.047, 1.553]], "Se": [[12.126, 9.921, 10.024], [5.67, 3.118, 7.469], [11.91, 3.832, 5.236], [13.427, 10.375, 5.222], [8.255, 5.58, 2.781], [10.862, 9.509, 11.969], [1.255, 10.557, 3.401], [4.895, 4.05, 2.054], [7.29, 1.123, 10.438], [2.318, 2.621, 9.086], [5.644, 2.34, 13.122], [8.873, 8.917, 0.322], [4.576, 10.338, 11.655], [9.84, 10.436, 6.879], [13.008, 1.452, 12.008], [1.092, 13.648, 11.715], [3.387, 1.124, 4.401], [2.884, 5.903, 13.67], [12.16, 0.688, 14.083], [9.66, 13.746, 1.893], [0.665, 12.42, 0.383], [8.598, 4.671, 13.416], [2.084, 2.212, 14.187], [9.573, 2.586, 12.926], [11.642, 5.305, 0.975], [7.027, 0.889, 14.356], [10.381, 0.123, 10.212], [3.159, 11.451, 7.054], [11.667, 12.851, 13.703], [8.31, 10.039, 2.326], [12.34, 10.223, 1.555], [6.102, 12.795, 2.421], [2.849, 4.36, 5.81], [12.919, 3.794, 14.175], [9.102, 4.018, 8.46], [0.664, 2.706, 3.536], [9.876, 2.337, 3.369], [0.538, 6.752, 13.89], [5.478, 7.676, 3.133], [12.179, 7.349, 0.048], [6.24, 2.787, 3.502], [7.736, 12.234, 12.106], [0.437, 11.571, 8.973], [14.056, 4.888, 10.262], [13.766, 0.653, 8.667], [8.851, 8.319, 6.423], [1.193, 9.715, 11.675], [6.055, 8.307, 9.102], [12.089, 13.489, 9.034], [9.137, 6.485, 10.303], [6.727, 11.989, 6.829], [14.443, 7.254, 2.983], [11.31, 7.922, 3.946], [3.6, 6.144, 8.888], [9.049, 2.054, 7.17], [12.226, 1.552, 5.592], [7.392, 5.582, 11.649], [2.991, 9.125, 6.553], [11.694, 6.941, 8.607], [6.909, 8.701, 13.507], [13.684, 4.698, 6.505], [8.065, 10.758, 10.351], [4.103, 13.487, 13.828], [4.754, 0.022, 5.992], [0.067, 13.688, 5.212], [10.739, 7.182, 12.255], [5.163, 0.337, 9.753], [9.912, 13.66, 5.531], [2.262, 6.949, 3.579], [1.535, 13.994, 1.875], [3.434, 10.46, 2.303], [6.706, 6.098, 6.156], [0.354, 7.981, 8.208], [0.96, 9.029, 13.936], [2.252, 3.964, 12.59]]}}, "structure_relaxed_by_dft": {"cubic_cell_side_angstrom": 14.482, "positions_angstrom": {"As": [[6.221, 10.911, 13.477], [11.441, 10.46, 3.698], [6.788, 4.954, 8.113], [5.737, 10.556, 9.713], [4.788, 12.125, 5.485], [6.36, 8.479, 6.693], [8.135, 12.116, 1.165], [13.407, 7.987, 5.022], [12.946, 12.588, 1.162], [13.916, 11.521, 11.174], [8.459, 11.692, 5.325], [1.261, 13.803, 9.375], [8.607, 0.308, 3.764], [5.188, 0.101, 1.239], [3.466, 8.158, 1.812], [11.744, 3.768, 12.47], [1.676, 2.278, 5.68], [1.853, 4.759, 8.091], [12.388, 4.479, 8.597], [2.615, 8.407, 8.836], [13.646, 0.816, 3.607], [1.979, 12.775, 3.942], [8.707, 0.263, 8.81], [3.642, 1.0, 12.72], [13.446, 7.444, 10.106], [8.031, 3.278, 2.115], [4.739, 2.787, 9.571], [6.193, 6.019, 1.546]], "Se": [[12.129, 9.84, 9.849], [5.687, 2.992, 7.391], [12.008, 3.807, 5.233], [13.455, 10.423, 5.14], [8.259, 5.644, 2.686], [10.969, 9.568, 11.908], [1.233, 10.568, 3.37], [4.823, 4.083, 2.302], [7.394, 1.305, 10.549], [2.363, 2.612, 9.136], [5.656, 2.346, 13.311], [9.194, 9.039, 0.337], [4.681, 10.032, 11.879], [9.787, 10.353, 6.805], [13.167, 1.81, 12.145], [0.854, 13.669, 11.684], [3.423, 1.096, 4.413], [2.779, 5.788, 13.716], [12.23, 0.723, 14.05], [9.699, 13.831, 1.844], [0.725, 12.402, 0.333], [8.571, 4.744, 13.573], [2.111, 2.101, 14.331], [9.664, 2.68, 13.198], [11.855, 5.52, 1.313], [7.081, 0.852, 14.439], [10.56, 0.496, 10.347], [3.079, 11.475, 7.084], [11.733, 12.93, 13.573], [8.48, 10.021, 2.373], [12.376, 10.284, 1.475], [6.193, 12.755, 2.461], [2.791, 4.401, 5.856], [12.956, 3.829, 0.127], [9.095, 4.076, 8.075], [0.706, 2.692, 3.526], [9.846, 2.383, 3.471], [0.363, 6.625, 13.732], [5.533, 7.842, 2.991], [12.435, 7.329, 0.027], [6.267, 2.891, 3.697], [7.596, 12.344, 12.047], [0.36, 11.558, 8.965], [13.966, 4.809, 10.332], [13.821, 0.56, 8.485], [8.744, 8.301, 6.238], [1.129, 9.765, 11.725], [6.177, 8.256, 9.096], [12.084, 13.605, 9.195], [9.282, 6.315, 10.401], [6.697, 11.969, 6.987], [0.053, 7.26, 2.986], [11.287, 8.036, 3.82], [3.593, 6.174, 8.967], [9.074, 1.973, 7.092], [12.2, 1.5, 5.515], [7.434, 5.544, 11.703], [2.91, 9.177, 6.51], [11.711, 6.847, 8.527], [7.247, 8.733, 13.52], [13.79, 4.546, 6.579], [8.018, 10.784, 10.388], [4.157, 13.445, 13.801], [4.822, 0.016, 5.992], [0.129, 13.752, 5.192], [10.766, 7.215, 12.042], [5.299, 0.442, 9.924], [9.872, 13.66, 5.535], [2.313, 7.005, 3.613], [1.565, 13.994, 1.803], [3.406, 10.523, 2.216], [6.38, 6.145, 6.036], [0.356, 7.917, 8.169], [0.663, 8.99, 13.89], [1.917, 3.853, 12.768]]}}, "run_times": ["melt and quench on a learned NEP in LAMMPS, and an anneal on PET-MAD-S 1.6, 6 runs (97 to 103 atoms): 1,077 to 1,174 s each on 4 vCPUs (AMD EPYC).", "r²SCAN+rVV10 relaxation in VASP, 6 runs (97 to 103 atoms): 555 to 2,045 s each on 16 vCPUs (AMD EPYC).", "r²SCAN response to a field in VASP, 2 runs (97 atoms): 2,065 to 2,192 s each on 16 vCPUs (AMD EPYC).", "r²SCAN+rVV10 force constants in VASP, 2 runs (97 atoms): 544 to 686 s each on 16 vCPUs (AMD EPYC).", "r²SCAN+rVV10 elastic constants in VASP, 6 runs (97 to 103 atoms): 584 to 1,837 s each on 16 vCPUs (AMD EPYC, Intel Xeon).", "HSE06 levels in VASP, 4 runs (97 to 103 atoms): 159 to 267 s each on 16 vCPUs (AMD EPYC).", "r²SCAN optical spectrum in VASP, 4 runs (97 to 103 atoms): 513 to 1,028 s each on 16 vCPUs (AMD EPYC).", "r²SCAN response to a field in VASP, with no result, 2 runs: 96 to 119 s each on 16 vCPUs (AMD EPYC)."]}